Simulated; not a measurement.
{"title": "The residual resistivity of NiAl (CsCl type) with a long-range order of 0.00", "composition, at.%": {"Ni": 50.0, "Al": 50.0}, "the perfect crystal": "NiAl (CsCl type), Pm-3m (221)", "series": ["The residual resistivity of NiAl (CsCl type) as it loses its order", "The residual resistivity of aluminides with a long-range order of about 0"], "method": "The Kubo–Greenwood formula, summed by our own script on the levels and velocities of plane-wave PAW DFT in VASP 6.6.1, in r²SCAN, PBEsol and LDA, all on structures that PBEsol relaxed at 400 eV on 2×2×2 k-points. Each method has one self-consistent run on each cell, on 8 other inequivalent k-points, at 400 eV, with a Gaussian smearing of 0.1 eV and the PBE PAW datasets Al and Ni. These cells have no spin, since PBEsol, begun with parallel moments, had kept none over 0.15 μB by the end of its relaxation, though its iterations can lose weak ones. A periodic cell conducts perfectly by itself, so each one's conductivity, as a mean over directions, was summed with an added scattering rate η of 0.1 to 0.5 eV (a Lorentzian's half width), and fitted to 1/(ρ + aη) + cη. The result is the cells' mean ρ, and the extrapolation is our own. The atoms are at rest, so it leaves out phonons, as well as grain boundaries, surfaces, spin–orbit coupling and localisation beyond the cell.", "structures found by": "Three supercells of different shapes each had 106 Ni and 106 Al sites. In each, 53 random atoms of each element swapped places. The long-range order is 1 less the shares of each element's sites that hold the other, so that 0 is random. Each cell was shaken and relaxed on the learned potential PET-MAD, and PBEsol then relaxed its atoms and its cell. The disorder is frozen in, and wasn't annealed. We didn't calculate whether the crystal would hold so much, or would hold it in this form, so a real film may instead have other defects, clusters or a second phase.", "our tests": "We compared about 680 of our results with about 3 defects for each 100 sites, in PBEsol, with the dilute limit by another method and program, which they needn't match exactly. In hosts with ample carriers, about 530 defects with no spin gave a median of 0.99 times that limit, with four fifths between 0.78 and 1.22 times, and all between 0.3 and 2.5. Another 70 weak scatterers, whose limit is under 5 µΩ·cm, gave 0.8 to 2.3 times, and 34 that were run with spin 0.2 to 1.9. In semimetals and other hosts with few carriers, 46 gave 0.1 to 3.3 times. That leaves out the cases that we call unresolved and ten whose guests lay in another place, and no larger amount was compared. The functionals share these errors, so their spread is no bound on them.", "lab check": "This method narrowly passed its lab check on crystals. r²SCAN (or PBEsol, for three with moments) was off by a factor of 1.32 on average, where our limit for passing is 1.35, against the measured residual resistivities of 21 crystals with 2 to 26% of vacancies or solutes. It gave 0.6 to 1.3 times the measured value, but 3.5 times for one nitride whose perfect crystal is unstable. It put in the right order all ten pairs that differ only in amount, and whose measured values differ by over 20%. None had interstitials or exchanged atoms, and none was of NiAl, TiN, Ru, Mo, Rh or Ir.", "doubts": ["Some of these results are doubtful; see the notes after them."], "results": {"r²SCAN": {"the residual resistivity, in µΩ·cm": 93.8, "the same from each cell alone, µΩ·cm": [82.8, 93.2, 105], "the same from η of 0.2 to 0.6 eV, µΩ·cm": 94.4, "states at the Fermi level, per eV and atom": 0.43, "the perfect crystal's states there": 0.38, "energy over the perfect crystal, eV per atom": 0.269}, "PBEsol": {"the residual resistivity, in µΩ·cm": 88.8, "the same from each cell alone, µΩ·cm": [78.1, 88.2, 100], "the same from η of 0.2 to 0.6 eV, µΩ·cm": 89.5, "states at the Fermi level, per eV and atom": 0.45, "the perfect crystal's states there": 0.39, "energy over the perfect crystal, eV per atom": 0.252}, "LDA": {"the residual resistivity, in µΩ·cm": 86.5, "the same from each cell alone, µΩ·cm": [76.1, 85.8, 97.7], "the same from η of 0.2 to 0.6 eV, µΩ·cm": 87.3, "states at the Fermi level, per eV and atom": 0.45, "the perfect crystal's states there": 0.39, "energy over the perfect crystal, eV per atom": 0.26}}, "the methods' range, as % of their mean": 8, "each element's rough share of the states at the Fermi level within the atoms' spheres, in r²SCAN, %": {"Ni": 92, "Al": 8}, "the relaxed cells, in PBEsol": {"density, g/cm³": 5.77, "the perfect crystal's density, g/cm³": 6.1, "swelling over the perfect crystal with as many sites, % by volume (unsure by 0.5 points or more)": 5.7, "the largest principal strain of any cell against the perfect crystal, at equal volumes, % (unsure by up to 2 points)": 10.8, "rms move of the atoms from their sites, Å": 0.69, "shortest and typical distance from an atom of the first element to the nearest of the second, Å": {"Al–Al": [2.43, 2.61], "Al–Ni": [2.25, 2.39], "Ni–Ni": [2.3, 2.48]}}, "the first cell": {"vectors, Å": [[0.033, -12.086, 5.76], [2.639, -6.529, -12.477], [12.93, 3.104, 3.13]], "atoms, Å": [["Al", 4.12, -10.76, -7.93], ["Al", 2.92, -15.42, -6.1], ["Al", 3.89, -14.01, -2.25], ["Al", 2.69, -12.67, -6.71], ["Al", 2.62, -11.75, -3.15], ["Al", 2.68, -9.67, -9.83], ["Al", 3.97, -8.05, -8.25], ["Al", 2.63, -9.2, -6.2], ["Al", 4.09, -7.47, -4.79], ["Al", 3.72, -8.01, -2.1], ["Al", 2.53, -9.13, -0.17], ["Al", 3.88, -7.28, 1.61], ["Al", 2.58, -9.57, 2.44], ["Al", 2.37, -6.02, -9.39], ["Al", 3.81, -4.69, -7.58], ["Al", 3.45, -4.94, -5.07], ["Al", 2.57, -5.85, -2.85], ["Al", 4.16, -4.75, 1.1], ["Al", 3.66, -13.3, 1.3], ["Al", 2.78, -2.67, 0.21], ["Al", 4.21, -1.07, 1.61], ["Al", 6.61, -13.69, -4.78], ["Al", 5.14, -15.71, -4.1], ["Al", 6.67, -14.18, -2.19], ["Al", 5.34, -12.68, -6.72], ["Al", 5.28, -12.0, -3.17], ["Al", 6.34, -11.05, 0.73], ["Al", 6.72, -8.44, -8.34], ["Al", 5.61, -9.31, -6.13], ["Al", 5.44, -9.49, -3.53], ["Al", 5.21, -8.88, -0.18], ["Al", 5.23, -9.55, 2.57], ["Al", 6.7, -7.85, 3.8], ["Al", 5.11, -8.99, 6.04], ["Al", 9.32, -13.83, -4.65], ["Al", 5.43, -6.11, -9.22], ["Al", 6.35, -5.17, -5.18], ["Al", 5.24, -6.04, -2.84], ["Al", 6.42, -4.38, -1.05], ["Al", 9.12, -10.66, -8.09], ["Al", 5.14, -2.99, -5.97], ["Al", 6.47, -13.48, 1.42], ["Al", 4.95, -3.38, -3.22], ["Al", 7.91, -12.77, -6.99], ["Al", 9.02, -11.08, -5.26], ["Al", 8.01, -11.91, -2.93], ["Al", 8.98, -11.08, 0.9], ["Al", 7.58, -11.83, 3.22], ["Al", 9.17, -7.48, -4.7], ["Al", 9.1, -7.98, -2.02], ["Al", 7.76, -8.83, 0.02], ["Al", 7.92, -9.09, 6.15], ["Al", 9.13, -4.5, -7.68], ["Al", 7.83, -6.67, -6.81], ["Al", 7.85, -6.01, -2.95], ["Al", 9.28, -4.56, -1.1], ["Al", 8.05, -2.91, -5.92], ["Al", 7.67, -3.48, -3.34], ["Al", 8.85, -1.91, -1.62], ["Al", 8.11, -6.39, 5.46], ["Al", 11.74, -11.33, -5.28], ["Al", 11.74, -10.55, -1.64], ["Al", 10.18, -12.72, -0.88], ["Al", 11.73, -10.91, 1.02], ["Al", 10.32, -11.89, 3.02], ["Al", 10.38, -8.96, -6.49], ["Al", 10.48, -9.57, -3.65], ["Al", 10.41, -8.92, -0.02], ["Al", 11.62, -7.59, 1.7], ["Al", 11.64, -8.06, 4.3], ["Al", 11.7, -7.45, 7.47], ["Al", 10.3, -6.28, -9.27], ["Al", 11.4, -4.92, 1.07], ["Al", 11.73, -4.39, 4.73], ["Al", 14.42, -11.3, -5.19], ["Al", 11.54, -1.53, -4.52], ["Al", 10.29, -3.75, -3.6], ["Al", 11.54, -2.02, -1.8], ["Al", 11.54, -1.31, 1.77], ["Al", 10.08, -3.38, 2.73], ["Al", 11.68, -1.76, 4.31], ["Al", 10.13, -0.15, -0.13], ["Al", 11.62, 1.64, 1.23], ["Al", 10.24, 0.33, 3.46], ["Al", 12.79, -15.67, -3.66], ["Al", 12.89, -12.39, -3.22], ["Al", 14.36, -10.63, -1.54], ["Al", 13.2, -12.94, -0.7], ["Al", 14.32, -10.94, 1.05], ["Al", 13.14, -12.0, 3.05], ["Al", 12.88, -9.19, -6.23], ["Al", 14.05, -7.63, -4.65], ["Al", 14.04, -8.06, -2.09], ["Al", 1.52, -10.56, 4.65], ["Al", 14.0, -5.06, -5.21], ["Al", 14.26, -4.46, -1.46], ["Al", 12.85, -6.5, -0.47], ["Al", 12.97, -5.87, 3.1], ["Al", 1.49, -7.7, 3.92], ["Al", 12.97, -3.5, -3.51], ["Al", 12.85, -2.97, 0.23], ["Al", 1.38, -4.39, -1.18], ["Al", 1.44, -5.17, 1.37], ["Al", 13.05, -0.23, -0.21], ["Al", 1.53, -1.54, -1.92], ["Al", 12.99, 0.56, 3.3], ["Ni", 15.46, -9.18, -6.09], ["Ni", 12.97, 2.84, 2.86], ["Ni", 4.0, -17.4, -5.36], ["Ni", 3.96, -13.57, -4.72], ["Ni", 2.68, -15.6, -3.66], ["Ni", 3.96, -11.04, -5.3], ["Ni", 4.02, -10.43, -1.66], ["Ni", 2.58, -12.41, -0.75], ["Ni", 3.94, -10.85, 0.84], ["Ni", 2.71, -11.85, 2.89], ["Ni", 3.94, -10.39, 4.46], ["Ni", 2.66, -9.4, -3.74], ["Ni", 4.05, -7.86, 4.03], ["Ni", 2.56, -6.72, -6.69], ["Ni", 3.86, -4.38, -1.34], ["Ni", 2.57, -6.47, -0.44], ["Ni", 2.8, -5.78, 3.21], ["Ni", 6.65, -10.81, -7.8], ["Ni", 2.72, -15.01, -0.28], ["Ni", 2.52, -3.39, -3.34], ["Ni", 3.93, -1.75, -1.84], ["Ni", 2.73, -0.29, -0.21], ["Ni", 6.51, -17.31, -5.47], ["Ni", 5.28, -15.19, -6.5], ["Ni", 6.64, -11.29, -5.1], ["Ni", 6.61, -10.45, -1.58], ["Ni", 5.18, -12.66, -0.72], ["Ni", 5.2, -11.96, 2.84], ["Ni", 6.5, -10.23, 4.57], ["Ni", 5.28, -9.8, -9.84], ["Ni", 6.58, -7.52, -4.63], ["Ni", 6.57, -7.93, -2.05], ["Ni", 6.41, -7.43, 1.47], ["Ni", 6.42, -4.5, -7.55], ["Ni", 5.3, -6.75, -6.79], ["Ni", 5.13, -6.45, -0.44], ["Ni", 6.59, -4.87, 1.25], ["Ni", 5.32, -5.84, 3.07], ["Ni", 6.44, -1.9, -1.88], ["Ni", 5.24, -2.7, 0.14], ["Ni", 6.56, -1.26, 1.67], ["Ni", 5.24, -3.2, 2.54], ["Ni", 9.11, -8.19, -8.37], ["Ni", 5.26, -0.2, -0.4], ["Ni", 6.37, 1.26, 1.29], ["Ni", 7.69, -15.68, -3.92], ["Ni", 9.06, -14.18, -2.3], ["Ni", 9.24, -10.41, -1.5], ["Ni", 7.75, -12.61, -0.55], ["Ni", 9.07, -10.39, 4.47], ["Ni", 8.0, -9.13, -6.23], ["Ni", 7.96, -9.47, -3.65], ["Ni", 9.07, -7.42, 1.58], ["Ni", 7.78, -9.53, 2.37], ["Ni", 9.14, -7.97, 3.99], ["Ni", 11.7, -13.78, -4.85], ["Ni", 7.82, -6.12, -9.18], ["Ni", 8.85, -5.07, -5.06], ["Ni", 7.77, -6.39, -0.44], ["Ni", 9.02, -4.93, 1.22], ["Ni", 7.87, -5.83, 3.14], ["Ni", 9.06, -4.24, 4.79], ["Ni", 9.01, -1.48, -4.13], ["Ni", 7.79, -2.86, 0.25], ["Ni", 9.06, -1.26, 1.75], ["Ni", 7.76, -3.24, 2.64], ["Ni", 11.77, -8.21, -8.26], ["Ni", 7.72, -0.24, -0.18], ["Ni", 9.12, 1.26, 1.49], ["Ni", 10.36, -15.82, -3.83], ["Ni", 11.59, -14.19, -2.24], ["Ni", 10.43, -12.04, -3.33], ["Ni", 11.64, -10.55, 4.54], ["Ni", 11.62, -7.69, -4.65], ["Ni", 11.63, -8.07, -2.05], ["Ni", 10.31, -9.53, 2.42], ["Ni", 10.26, -8.81, 6.1], ["Ni", 11.65, -4.64, -7.53], ["Ni", 10.33, -6.54, -6.7], ["Ni", 11.57, -5.21, -5.06], ["Ni", 10.36, -6.11, -2.98], ["Ni", 11.7, -4.46, -1.49], ["Ni", 10.39, -6.56, -0.38], ["Ni", 10.45, -5.91, 3.16], ["Ni", 10.49, -6.27, 5.69], ["Ni", 10.4, -3.11, -6.0], ["Ni", 10.37, -2.77, 0.18], ["Ni", 14.24, -4.66, -7.65], ["Ni", 14.3, -14.16, -2.5], ["Ni", 1.28, -13.46, 1.36], ["Ni", 13.07, -9.81, -3.67], ["Ni", 13.01, -9.1, -0.06], ["Ni", 1.18, -10.48, -1.63], ["Ni", 12.98, -9.49, 2.54], ["Ni", 1.28, -10.99, 0.87], ["Ni", 13.13, -8.77, 6.05], ["Ni", 12.98, -6.72, -6.62], ["Ni", 13.0, -6.03, -3.05], ["Ni", 1.2, -7.97, -2.13], ["Ni", 1.41, -7.59, 1.48], ["Ni", 13.06, -6.29, 5.78], ["Ni", 12.84, -3.14, -5.99], ["Ni", 14.18, -1.47, -4.34], ["Ni", 14.02, -1.99, -1.7], ["Ni", 12.83, -3.3, 2.71], ["Ni", 4.04, -7.72, -10.67]]}, "notes_on_the_results": {"doubts": ["In the relaxation up to 49% of a cell's atoms on sites moved by over 0.6 Å, so the lattice has partly rebuilt itself, and the name says only how it began.", "A cell changed its shape by 11%, which a film's surroundings might not allow."]}, "run_times": ["relaxations with the learned potential PET-MAD, and not DFT, 4 runs (212 atoms): 32 to 308 s each on 4 vCPUs (AMD EPYC).", "PBEsol test for moments, in VASP, 4 runs (212 atoms): 1,815 to 2,594 s each on 32 vCPUs (AMD EPYC, Intel Xeon).", "PBEsol relaxation, in VASP, 4 runs (212 atoms): 535 to 2,831 s each on 32 vCPUs (AMD EPYC, Intel Xeon).", "r²SCAN single point with optical matrix elements, in VASP, 6 runs (212 atoms): 2,941 to 4,511 s each on 32 vCPUs (AMD EPYC, Intel Xeon).", "PBEsol single point with optical matrix elements, in VASP, 6 runs (212 atoms): 1,692 to 3,120 s each on 32 vCPUs (AMD EPYC).", "LDA single point with optical matrix elements, in VASP, 6 runs (212 atoms): 1,535 to 3,026 s each on 32 vCPUs (AMD EPYC, Intel Xeon)."]}